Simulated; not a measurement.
{"formula": "VHO", "space_group": "F-43m", "property": "magnetocrystalline anisotropy and orbital moments", "method": {"name": "r²SCAN with spin–orbit coupling, by second variation with a local stand-in for r²SCAN's exchange–correlation kernel in the spins' response", "program": "dft", "known_error": "Our tests hardly cover such a crystal, and so don't give its error."}, "notes": ["The crystal and its order are cubic, so to second order in the coupling no direction is favoured. The fourth-order constant that is left isn't calculated.", "Orbital moments are means over a site's atoms, within atomic spheres, in second variation, and positive where parallel to the atom's spin.", "The finest k-mesh has 343 points, with 28 empty bands and a smearing of 0.05 eV.", "The remaining notes are on the crystal's structure and ground state.", "r²SCAN can choose the wrong magnetic order, or give one to a crystal that really has none."], "caution": "Some of these results are doubtful; see the notes after them.", "values": {"anisotropy_constant_MJ_per_m3": null, "spin_magnetisation_T": 0.94, "orbital_moments_μB": {"spins along a": {"V": -0.021}}}, "structure": {"cell": {"a": 4.623}, "sites": [["V", "4a", 0, 0, 0], ["O", "4c", 0.25, 0.25, 0.25], ["H", "4d", 0.75, 0.75, 0.75]], "relaxed_in": "r²SCAN", "starting_structure": "a calculated one from the Alexandria database"}, "ground_state": {"method": "r²SCAN", "program": "dft", "energy_above_hull_meV_per_atom": 57, "magnetic_order": "ferromagnetic"}, "notes_on_the_results": {"notes": ["These values may be far off, even in sign, since it is an insulator whose V has 2 of one spin's d orbitals, and none of the other's, over 80% full.", "Spin–orbit coupling is added to the collinear state by second variation. In r²SCAN the spin moments within atomic spheres are V 1.56 μB. Without spin–orbit coupling, and on a rough k-mesh, the gap is about 1.8 eV.", "The remaining notes are on the crystal's structure and ground state.", "Without a U, the gap in r²SCAN of a compound with moments on an open d shell can be several times too narrow."]}, "run_times": {"this_property": ["r²SCAN single point with force-theorem magnetic anisotropy (3 atoms, 7×7×7 k-mesh, spin-polarised): 8 s on 4 vCPUs (Intel Xeon)."]}}